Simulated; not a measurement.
{"material": "amorphous SiO₂/largely crystalline HfO₂ with an oxide layer of 75% B and 25% Pm", "family": "dipole layers between amorphous silica and largely crystalline hafnia", "design": {"dopant": "B", "codopant": "Pm", "share": 25}, "added_cations_1e14_per_cm2": {"B": 5.44, "Pm": 1.81}, "method": "Learned potentials made this structure. NEP89 quenched the two films, and PET-MAD relaxed them, and then, with every mass set to 25 u, melted the middle of the stack at 5000 K, held it at 3200 K for 4.5 ps, cooled it to 1400 K in 9 ps and then to 100 K, and relaxed it. r²SCAN in our DFT code at 500 eV (PAW, Γ point, dipole correction) then relaxed it for up to 12 steps, towards 0.12 eV/Å. Atoms tagged 0 stayed where the potentials put them, and those tagged 2 moved as one body. The undoped stacks' and crystalline oxides' values were calculated beforehand in our DFT code, with the same PAW files. A threshold shift is the vacuum step of a blank, which is the same stack with a layer of HfO₂, less this stack's. The learned potential is poor for open 4f shells, so it melted La in place of Pm, and only the DFT relaxation tells the two apart. There Pm is trivalent, with its 4f electrons held in the core, so their levels are left out of the gap.", "check_against_measurements": "This method missed its check: for six elements, differences between mean shifts were 0.32 V off, where 0.25 was allowed and predicting no change gives 0.44. That supports a large change's direction, and not its size. The other quantities are unchecked. No measured shift was compared for B. No measured shift was compared for Pm.", "limits": "There is no silicon channel, gate metal or fixed charge, and the layer was put at the interface by hand. The potentials have no explicit long-range electrostatics. PET-MAD's energies favour large dipoles more than r²SCAN's do, so it probably exaggerates differences between layers. The slab's free faces can set its gap. The melt's height is fixed by an assumed volume for each oxide, which the added thickness mostly repeats.", "note": "This is one small glass. Its step scatters from glass to glass by 0.6 to 1.2 V, depending on the layer, so only the mean of many is a prediction. A state's shares are as our DFT code divides it among the atoms, and another division would give other shares.", "caution": "Some of these results are doubtful; see the notes after them.", "zero_of_the_shifts": "The blank only adds HfO₂ to HfO₂, which should shift nothing, yet its vacuum step lies 0.26 ± 0.05 V from that of the stack with no layer, for an unknown cause. So the zero of these shifts is unsure by about that much, and those from the blank were mostly more negative than the measured ones.", "threshold_shift_of_all_cells_V": {"mean": -0.311, "standard_error": 0.077, "cells": 128, "mean_from_the_stack_with_no_layer": -0.047}, "r2SCAN": {"vacuum_step_hafnia_less_silica_eV": -0.07, "slab_gap_eV": 3.766, "highest_filled_state_shares": {"Si": 0.0, "O": 0.94, "Hf": 0.04, "Pm": 0.0, "B": 0.02}, "lowest_empty_state_shares": {"Si": 0.3, "O": 0.68, "Hf": 0.01, "Pm": 0.01, "B": 0.0}, "threshold_shift_V": -1.557, "largest_force_left_eV_per_angstrom": 0.111, "dopants": {"B": {"effective_coordination_number": 2.94, "oxygen_bond_angstrom": 1.369, "share_of_its_oxygens_on_Si": 0.29, "share_of_its_oxygens_on_Hf": 0.65}, "Pm": {"effective_coordination_number": 5.2, "oxygen_bond_angstrom": 2.335, "share_of_its_oxygens_on_Si": 0.17, "share_of_its_oxygens_on_Hf": 0.92}}, "Si_O_Si_bridges": 42, "oxygens_on_one_Si": 11, "O_O_bonds": 0}, "structure_from_the_learned_potentials": {"cell_angstrom": [10.5, 10.5, 29.0], "elements": "Si Si O O Si O O Si O Si Si Si O O O O Si Si O O O O Si O O O O O Si O Si O O O O O Si O Si O Si O O O O O O O O O Si O Si Si Si Si O Si O O O O O Si Si O O O O O O Si O O O O O O Hf O O O O O Hf O O Hf O Hf O O Hf O O O Hf Hf O Hf Hf O O Hf O O O O Hf Hf O Hf Hf Hf O O O O Hf O O O O O O O Hf O Hf Hf O O Hf O O O O Hf Hf Hf O Hf O O Pm O O O O O Pm O B O B O O O B O B O B B", "tags": "10011110111001011101001010100101101010011100011111101000111000010011101011221221211222222111112112122221121222212121111222111111212221212121112211111111111111111111", "positions_angstrom": [[2.662, 7.567, 15.323], [10.06, 7.42, 6.434], [2.42, 7.739, 7.572], [3.405, 7.798, 9.79], [9.302, 8.767, 12.744], [0.626, 3.399, 9.629], [6.639, 5.009, 10.601], [6.4, 3.985, 6.98], [5.055, 9.779, 10.259], [0.75, 0.749, 12.083], [5.856, 1.604, 12.136], [7.18, 6.887, 6.128], [9.618, 8.591, 7.486], [3.532, 2.686, 13.625], [2.889, 2.609, 8.496], [1.005, 9.056, 9.845], [10.148, 3.347, 10.915], [7.92, 4.636, 9.689], [6.654, 5.325, 6.038], [10.39, 4.761, 11.765], [2.307, 5.9, 5.777], [6.117, 7.909, 5.397], [5.276, 4.322, 11.197], [0.992, 3.598, 6.971], [4.096, 4.556, 10.1], [8.722, 7.001, 5.568], [1.207, 6.719, 10.87], [6.251, 1.048, 8.544], [8.091, 9.01, 7.851], [8.545, 3.393, 17.463], [3.432, 8.661, 8.423], [1.693, 0.773, 10.751], [1.773, 0.762, 13.325], [0.709, 1.144, 8.418], [5.338, 2.694, 11.088], [4.889, 4.062, 7.55], [10.132, 6.232, 11.024], [2.571, 5.163, 8.251], [4.986, 8.916, 6.022], [2.873, 8.94, 11.831], [1.5, 0.036, 9.316], [9.471, 7.414, 11.855], [0.806, 8.001, 5.53], [0.138, 6.085, 7.195], [6.625, 2.439, 6.399], [4.439, 0.512, 12.476], [6.868, 0.728, 11.219], [4.275, 7.492, 15.514], [8.628, 3.321, 10.374], [9.092, 5.816, 9.818], [4.434, 9.439, 11.745], [2.778, 10.134, 8.415], [2.058, 8.078, 10.655], [1.266, 2.675, 8.305], [3.678, 4.028, 8.617], [6.469, 0.862, 6.92], [5.025, 4.75, 12.724], [3.296, 1.125, 13.716], [6.28, 2.201, 13.523], [7.447, 4.266, 8.18], [7.717, 10.283, 6.863], [4.834, 8.659, 7.628], [3.55, 8.438, 5.336], [6.477, 0.017, 9.809], [1.484, 5.181, 7.025], [7.299, 7.582, 7.613], [10.457, 2.182, 11.995], [7.671, 9.498, 9.355], [10.21, 10.016, 12.192], [5.354, 0.035, 5.995], [5.412, 8.557, 12.63], [2.321, 7.546, 5.958], [10.496, 5.637, 18.253], [6.387, 2.555, 18.565], [3.648, 4.358, 23.613], [6.093, 7.852, 23.661], [6.056, 2.732, 16.272], [6.413, 6.1, 21.849], [7.53, 0.852, 22.129], [3.712, 10.045, 17.254], [3.692, 6.097, 21.653], [6.861, 7.766, 14.332], [5.051, 8.474, 19.268], [8.947, 9.6, 21.652], [7.53, 4.351, 22.135], [8.901, 7.852, 23.61], [3.647, 0.853, 23.604], [2.281, 7.849, 22.131], [6.088, 0.848, 23.654], [4.278, 2.708, 19.563], [7.937, 5.887, 17.66], [1.491, 9.257, 18.303], [6.576, 9.856, 18.954], [7.927, 4.462, 19.975], [8.894, 0.854, 23.605], [4.927, 0.671, 19.539], [1.351, 7.29, 18.517], [10.195, 6.1, 23.238], [2.682, 7.844, 20.03], [2.281, 4.351, 22.135], [4.946, 9.598, 23.232], [6.412, 2.602, 21.847], [1.167, 9.601, 21.851], [9.673, 4.873, 16.656], [4.022, 3.413, 17.726], [6.092, 4.347, 23.664], [10.271, 7.734, 19.684], [8.94, 2.605, 21.653], [4.944, 6.098, 23.24], [2.278, 0.852, 22.133], [3.691, 2.608, 21.654], [8.775, 6.402, 19.498], [7.533, 7.85, 22.134], [2.512, 4.542, 17.047], [1.162, 6.099, 21.844], [7.798, 0.82, 20.005], [3.763, 0.518, 15.108], [6.346, 5.106, 15.602], [6.404, 4.442, 17.673], [8.899, 4.358, 23.61], [3.694, 9.598, 21.648], [1.161, 2.6, 21.843], [2.24, 0.731, 20.046], [7.536, 7.856, 19.988], [2.815, 5.8, 18.666], [1.285, 3.08, 17.691], [8.503, 2.645, 19.392], [9.356, 8.261, 16.517], [10.194, 9.599, 23.24], [4.431, 6.472, 19.593], [0.843, 7.848, 23.66], [0.837, 0.852, 23.662], [4.943, 2.6, 23.24], [5.172, 4.527, 19.794], [0.842, 4.348, 23.661], [10.483, 2.345, 19.449], [3.65, 7.851, 23.603], [3.372, 9.774, 19.236], [10.192, 2.601, 23.238], [6.067, 7.084, 16.045], [6.435, 0.536, 17.293], [5.249, 3.72, 14.548], [6.417, 9.599, 21.841], [8.94, 6.102, 21.652], [10.404, 10.193, 19.655], [2.182, 6.876, 13.95], [7.726, 9.12, 12.605], [1.909, 6.783, 16.556], [5.329, 6.172, 17.788], [9.372, 6.277, 15.214], [1.92, 4.727, 13.637], [9.75, 8.459, 14.244], [6.68, 8.464, 13.218], [7.02, 8.53, 17.155], [6.268, 1.839, 17.296], [2.207, 3.503, 19.823], [8.631, 9.783, 18.164], [0.846, 4.389, 15.592], [9.45, 7.615, 15.288], [3.584, 4.58, 15.332], [3.272, 10.044, 16.0], [2.364, 9.166, 15.437], [1.19, 2.961, 19.04], [8.358, 8.871, 17.21]]}, "structure_after_r2SCAN": {"cell_angstrom": [10.5, 10.5, 29.0], "elements": "Si Si O O Si O O Si O Si Si Si O O O O Si Si O O O O Si O O O O O Si O Si O O O O O Si O Si O Si O O O O O O O O O Si O Si Si Si Si O Si O O O O O Si Si O O O O O O Si O O O O O O Hf O O O O O Hf O O Hf O Hf O O Hf O O O Hf Hf O Hf Hf O O Hf O O O O Hf Hf O Hf Hf Hf O O O O Hf O O O O O O O Hf O Hf Hf O O Hf O O O O Hf Hf Hf O Hf O O Pm O O O O O Pm O B O B O O O B O B O B B", "tags": "10011110111001011101001010100101101010011100011111101000111000010011101011221221211222222111112112122221121222212121111222111111212221212121112211111111111111111111", "positions_angstrom": [[2.67, 7.605, 15.105], [10.06, 7.42, 6.434], [2.42, 7.739, 7.572], [3.408, 7.791, 9.778], [9.322, 8.758, 12.74], [0.62, 3.404, 9.621], [6.637, 5.075, 10.556], [6.4, 3.985, 6.98], [5.055, 9.793, 10.232], [0.738, 0.754, 12.069], [5.864, 1.648, 12.1], [7.18, 6.887, 6.128], [9.618, 8.591, 7.486], [3.49, 2.772, 13.456], [2.889, 2.609, 8.496], [1.014, 9.055, 9.836], [10.142, 3.358, 10.912], [7.926, 4.661, 9.684], [6.654, 5.325, 6.038], [10.435, 4.762, 11.759], [2.307, 5.9, 5.777], [6.117, 7.909, 5.397], [5.286, 4.369, 11.162], [0.992, 3.598, 6.971], [4.086, 4.573, 10.083], [8.722, 7.001, 5.568], [1.223, 6.721, 10.84], [6.251, 1.048, 8.544], [8.091, 9.01, 7.851], [8.37, 3.386, 17.342], [3.432, 8.661, 8.423], [1.69, 0.789, 10.738], [1.763, 0.81, 13.296], [0.709, 1.144, 8.418], [5.399, 2.745, 11.035], [4.889, 4.062, 7.55], [10.159, 6.233, 11.018], [2.571, 5.163, 8.251], [4.986, 8.916, 6.022], [2.886, 8.987, 11.799], [1.501, 0.037, 9.318], [9.484, 7.416, 11.83], [0.806, 8.001, 5.53], [0.138, 6.085, 7.195], [6.625, 2.439, 6.399], [4.432, 0.576, 12.419], [6.871, 0.745, 11.205], [4.269, 7.458, 15.391], [8.616, 3.348, 10.383], [9.119, 5.814, 9.806], [4.44, 9.49, 11.731], [2.778, 10.134, 8.415], [2.073, 8.087, 10.662], [1.266, 2.675, 8.305], [3.678, 4.028, 8.617], [6.469, 0.862, 6.92], [5.005, 4.825, 12.663], [3.281, 1.217, 13.644], [6.276, 2.248, 13.486], [7.447, 4.266, 8.18], [7.717, 10.283, 6.863], [4.834, 8.659, 7.628], [3.55, 8.438, 5.336], [6.48, 0.02, 9.81], [1.484, 5.181, 7.025], [7.299, 7.582, 7.613], [10.416, 2.164, 11.957], [7.674, 9.502, 9.348], [10.231, 10.003, 12.178], [5.354, 0.035, 5.995], [5.432, 8.626, 12.608], [2.321, 7.546, 5.958], [10.318, 5.793, 18.101], [6.179, 2.546, 18.464], [3.455, 4.381, 23.396], [5.9, 7.875, 23.443], [5.809, 2.804, 16.234], [6.22, 6.123, 21.631], [7.337, 0.875, 21.911], [3.662, 9.937, 17.078], [3.499, 6.12, 21.435], [6.898, 7.676, 14.205], [4.899, 8.448, 19.092], [8.754, 9.623, 21.434], [7.337, 4.374, 21.917], [8.708, 7.875, 23.392], [3.454, 0.876, 23.386], [2.088, 7.872, 21.913], [5.895, 0.87, 23.436], [3.99, 2.561, 19.353], [7.854, 5.922, 17.48], [1.334, 9.369, 18.135], [6.447, 9.826, 18.761], [7.685, 4.486, 19.722], [8.701, 0.877, 23.388], [4.798, 0.614, 19.351], [1.178, 7.387, 18.238], [10.002, 6.123, 23.02], [2.507, 7.839, 19.794], [2.088, 4.374, 21.917], [4.753, 9.621, 23.015], [6.219, 2.625, 21.629], [0.974, 9.624, 21.633], [9.669, 4.76, 16.573], [3.406, 2.905, 17.526], [5.899, 4.37, 23.447], [10.142, 7.844, 19.519], [8.747, 2.628, 21.435], [4.75, 6.122, 23.023], [2.085, 0.875, 21.915], [3.498, 2.631, 21.436], [8.675, 6.48, 19.309], [7.34, 7.873, 21.916], [2.382, 4.453, 16.888], [0.969, 6.122, 21.626], [7.62, 0.798, 19.818], [3.765, 0.67, 15.053], [6.376, 5.104, 15.475], [6.389, 4.481, 17.639], [8.706, 4.381, 23.393], [3.501, 9.621, 21.43], [0.968, 2.624, 21.626], [2.176, 0.837, 19.825], [7.39, 7.906, 19.766], [2.655, 5.852, 18.346], [0.696, 3.451, 17.569], [8.293, 2.607, 19.247], [9.364, 8.213, 16.491], [10.0, 9.622, 23.022], [4.228, 6.458, 19.37], [0.65, 7.871, 23.443], [0.644, 0.875, 23.444], [4.75, 2.623, 23.022], [4.849, 4.459, 19.444], [0.648, 4.371, 23.443], [10.277, 2.225, 19.276], [3.457, 7.874, 23.385], [3.23, 9.762, 19.056], [9.999, 2.624, 23.02], [6.067, 7.058, 15.932], [6.318, 0.57, 17.12], [5.239, 3.778, 14.494], [6.224, 9.622, 21.623], [8.747, 6.125, 21.434], [10.261, 10.203, 19.498], [2.269, 6.892, 13.713], [7.757, 9.146, 12.577], [1.758, 6.953, 16.29], [5.269, 6.17, 17.643], [9.402, 6.23, 15.165], [2.01, 4.759, 13.532], [9.782, 8.426, 14.225], [6.708, 8.461, 13.158], [7.002, 8.563, 16.974], [6.078, 1.856, 17.198], [1.876, 3.607, 19.614], [8.572, 9.852, 18.002], [0.865, 4.39, 15.368], [9.488, 7.556, 15.26], [3.568, 4.607, 15.26], [3.288, 10.076, 15.814], [2.468, 9.229, 15.097], [0.829, 3.083, 18.894], [8.342, 8.895, 17.084]]}, "notes_on_the_results": {"known_limit": "Where our DFT code holds a lanthanide's 4f shell in the core, it uses pslibrary's PAW files with an added f projector. That projector was set by agreement with VASP, so a repeat in VASP isn't wholly independent. "}, "run_times": ["melt and quench of 2 cells with the learned potential PET-MAD, 64 runs (164 atoms): 3,337 to 7,454 s each on 4 vCPUs (AMD EPYC).", "r²SCAN relaxation in our DFT code, 128 runs (164 atoms): 127 to 736 s each on 16 vCPUs (AMD EPYC, Intel Xeon).", "HSE06 single point in our DFT code, 4 runs (164 atoms): 388 to 731 s each on 16 vCPUs (AMD EPYC, Intel Xeon)."]}